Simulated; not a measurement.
{"what": "the N 1s and Si 2p XPS lines at a defect", "defect": "N in place of Si", "passivant": "H", "place": "2.7 Å into the Si₀.₇₅Ge₀.₂₅ from interface 1, the upper (001) face of Si₀.₇₅Ge₀.₂₅ under SiO₂", "stack": "HfO₂/SiO₂ on Si₀.₇₅Ge₀.₂₅(001)", "series": ["XPS lines: H beside an impurity on one Si site of Si₀.₇₅Ge₀.₂₅ (at Si77) in a stack of HfO₂/SiO₂ on Si₀.₇₅Ge₀.₂₅(001), by the impurity"], "model": "The clean cell has 289 atoms and is 10.9 × 10.9 Å in the plane. It repeats 16 Å of Si₀.₇₅Ge₀.₂₅, 6 Å of amorphous SiO₂, 10 Å of amorphous HfO₂ and 6 Å of amorphous SiO₂, with no vacuum. The cell is a periodic stack of 16 Å of Si₀.₇₅Ge₀.₂₅(001), at Si's r²SCAN lattice in the plane, and 10 Å of amorphous HfO₂, of about 9.5 g/cm³, with 6 Å of amorphous SiO₂ between them on each side. The alloy is ordered, and its outermost plane on each face is all Si. The channel's two faces have 24 Si–O and 4 Si–H bonds, and 2 Si–Si between their own atoms. The film has just enough oxygen to close every shell. The learned potentials NEP89 and PET-MAD melted the film and cooled it over about 160 ps, with restraints that kept the faces' chosen bonds, the layers and a small dipole, and kept it from crystallising. It was chosen from several such quenches for a clean gap and a weak field in the channel, in r²SCAN, as HfO₂/SiO₂ on Si(001), whose elements were then changed. r²SCAN made and undid 12 defects in it, to let it settle, and relaxed its atoms and its period. A real interface has many local structures, and this is only one model.", "method": "XPS binding energies by ΔSCF in VASP 6.6.1, with plane waves to 420 eV and PAW potentials, in the screened hybrid HSE06, the meta-GGA r²SCAN and the GGA PBEsol, each self-consistent. A binding energy is the total energy with one core electron taken from one atom, less the ground state's, with the atoms held. The valence electrons relax about the hole. The hole is spherical and has no spin, and the other core electrons are frozen, so there are no multiplets, spin–orbit splittings, satellites or widths. The structures were relaxed beforehand in our DFT code's HSE06. The runs have the one k-point (¼, ¼, ¼). The electron leaves the cell, and the hole's periodic images are removed by this study's own solution of Komsa and Pasquarello's model, with the layers' calculated optical permittivities. That leaves a lone hole at its nearest interface, with the thick layer on each side going on for ever, and with any layer of under 8.5 Å between them as it is. No layer has free carriers. The defect has the lowest form that a search found near its site, from starts that were built by rule or proposed by learned potentials. It's named as it was built, and its bonds show what it became. Only a few of the added and near atoms have a hole. Most near ones were picked for a bond to an added atom or for the largest change of their potential in our DFT code, so they aren't typical. Each charge has the spin that a search for lower electronic states found in our DFT code, and keeps it with the hole. Of the charges that stayed at the defect, those given are up to three that HSE06 has lowest as the Fermi level crosses the gap of Si₀.₇₅Ge₀.₂₅, with the one at its top, and the neutral one of a bare O vacancy. None under −4 was tried, and those over +4 only for some impurities and added protons. The defect's own images are removed by that model too, with static permittivities, and its cell is lined up with the clean stack at the far atoms. The PAW files are Ge_d_GW, H, Hf_sv_GW, N, O and Si_GW. VASP's warning from BRMIX comes once, as a charged cell's run starts from neutral atoms' densities, and is harmless there. Where mixing didn't settle, a run went on by direct minimisation, and any error from FEXCP is that first try's.", "known_errors": "Against measurements, this study's HSE06 values (r²SCAN's at metals) were off on average by 0.32 eV (28.4%) in 55 shifts of atoms at interfaces or defects (with the right sign in 50 of the 51 of 0.3 eV or more), 0.33 eV (12.1%) in 16 shifts between layers (with the right sign in 16 of the 16 of 0.3 eV or more) and 0.42 eV (42% of a typical shift of 1 eV) in 38 lines counted from another element's or from a metal's Fermi level. Our marks are 25% with nine right signs in ten for each of the first two groups, and 0.5 eV for the third. By those, the first misses. Without GeO₂'s values, whose miss led us to change Ge's PAW file, the first group was 0.29 eV (26.6%) off, and the first misses. 49 more measured values have no calculated one. A measured peak's assignment to a bonding is itself often inferred, and some were measured on another shell, as Ga's and Ge's 3d. Of the shifts in the first two groups, Si's 36 were 0.20 eV (10.8%) off. As a test of the frozen core, HSE06's shifts between gas molecules were set against all-electron ΔSCF in PySCF: N 1s was, on average over 5 shifts, 0.07 eV (2%) off; Si 2p was, on average over 5 shifts, 0.26 eV (12%) too large. In r²SCAN, a cell of twice the area moved six shifts in three clean stacks by up to 0.04 eV (4% of a shift of 1 eV), and a 4 × 4 mesh of k-points by up to 0.01. A shift between two layers includes this model's interface dipole. Its error can only be judged from the band offsets, which have the functional's own error too. In our DFT code's HSE06 its barrier for holes from amorphous HfO₂ into amorphous SiO₂, as a mean over its interfaces, is 0.54 eV (53%) under the median of 2 laboratories' measurements. Over this study's defects the size checks average 0.02, 0.03 and 0.07 eV at charges 0, ±1 and ±2 (about 9, 3 and 6% of the initial-state changes), though far-reaching forms have none. At ±3 and ±4, where few have one, the correction for the defect's images averages 0.4 eV (25%). No higher charge has one, so those are the least sure. ", "conventions": "A shift is positive where the binding energy is higher, and counts from a layer's mean line in the clean stack: Si 2p from that of the Si₀.₇₅Ge₀.₂₅. A mean line is that of the layer's regular inner atoms, with their mean initial state and the mean screening of up to three of them. A shift's initial-state part is that of the core's Kohn–Sham level in the ground state, and its final-state part is the rest, which comes from how the hole is screened. Each binding energy is calculated as a difference from the same line in a gas, and put on an absolute scale by the measured N 1s at 405.56 eV in NH₃ (as given in Huang, J. Chem. Theory Comput., 20, 7990, 2024) and Si 2p at 107.3 eV in SiH₄ (as given in Ozaki, arXiv:1607.05544, 2016). A shift uses no measured value. The valence edge of Si₀.₇₅Ge₀.₂₅ is its bulk's, at the layer's middle in the clean stack, in each functional's own bands, and a crystal's includes spin–orbit coupling. Its distance from this cell's last filled level is our DFT code's, with r²SCAN's for PBEsol. A measurement from the Fermi level is higher by that level's height over the edge. An IAO charge is an atom's charge in our DFT code's intrinsic atomic orbitals, in HSE06, without the hole. Atoms keep their numbers in the clean stack. A depth counts from the plane that divides two layers, which an interface's own atoms can lie on either side of. Interface 1 is the upper (001) face of Si₀.₇₅Ge₀.₂₅ under SiO₂. Interface 2 is the first interface of SiO₂ with HfO₂. Interface 3 is the second interface of SiO₂ with HfO₂. Interface 4 is the lower (001) face of Si₀.₇₅Ge₀.₂₅ under SiO₂. Added atoms follow the last. A change is an atom's binding energy with the defect, less its own in the clean stack. Places in Å count from the defect's centre, with z across the layers.", "mean_lines_of_the_clean_stack": [{"line": "Si 2p", "layer": "Si₀.₇₅Ge₀.₂₅", "inner_atoms": 48, "of_which_a_hole_counts_in_the_mean": 1, "shift_eV": "the zero", "Si 2p binding energy from the valence edge of Si₀.₇₅Ge₀.₂₅, eV": {"HSE06": 99.41, "r²SCAN": 99.54, "PBEsol": 99.83}, "standard_deviation_of_their_initial_state_shifts_in_PBEsol_eV": 0.08, "slope_of_the_layer's_initial_state_shifts_along_z_in_PBEsol_eV_per_nm": 0.04, "part of the line that is screening by the other layers, in the continuum model, eV": 0.02}, {"line": "Si 2p", "layer": "amorphous SiO₂ between interfaces 1 and 2", "inner_atoms": 9, "of_which_a_hole_counts_in_the_mean": 3, "shift_eV": {"HSE06": 3.74, "r²SCAN": 3.82, "PBEsol": 3.44}, "Si 2p binding energy from the valence edge of Si₀.₇₅Ge₀.₂₅, eV": {"HSE06": 103.14, "r²SCAN": 103.36, "PBEsol": 103.27}, "standard_deviation_of_their_initial_state_shifts_in_PBEsol_eV": 0.21, "slope_of_the_layer's_initial_state_shifts_along_z_in_PBEsol_eV_per_nm": -0.34, "part of the line that is screening by the other layers, in the continuum model, eV": -0.55}, {"line": "Si 2p", "layer": "amorphous SiO₂ between interfaces 3 and 4", "inner_atoms": 8, "of_which_a_hole_counts_in_the_mean": 3, "shift_eV": {"HSE06": 3.93, "r²SCAN": 4.02, "PBEsol": 3.61}, "Si 2p binding energy from the valence edge of Si₀.₇₅Ge₀.₂₅, eV": {"HSE06": 103.34, "r²SCAN": 103.55, "PBEsol": 103.44}, "standard_deviation_of_their_initial_state_shifts_in_PBEsol_eV": 0.53, "slope_of_the_layer's_initial_state_shifts_along_z_in_PBEsol_eV_per_nm": -0.11, "part of the line that is screening by the other layers, in the continuum model, eV": -0.56}], "the_same_atoms_in_the_clean_stack": [{"atom": "Si66", "place": "4.5 Å into the Si₀.₇₅Ge₀.₂₅ from interface 1", "bonds_angstrom": {"Si63": 2.362, "Si76": 2.366, "Si77": 2.388, "Si58": 2.389}, "iao_charge": 0.01, "Si 2p shift, eV": {"HSE06": 0.18, "r²SCAN": 0.16, "PBEsol": 0.15}, "parts_of_PBEsol's_shift_eV": {"initial_state": 0.12, "final_state": 0.03}}, {"atom": "Si85", "place": "1.7 Å into the Si₀.₇₅Ge₀.₂₅ from interface 1", "bonds_angstrom": {"Si77": 2.361, "Si94": 2.367, "Si95": 2.388, "Ge80": 2.419}, "iao_charge": -0.16, "Si 2p shift, eV": {"HSE06": -0.05, "r²SCAN": -0.06, "PBEsol": -0.06}, "parts_of_PBEsol's_shift_eV": {"initial_state": -0.16, "final_state": 0.1}}], "with_the_defect": [{"charge": "0", "net_spin_moment_mu_B": 0, "Fermi levels at which our DFT code's HSE06 has it lowest of the charges that stayed at the defect, in eV over the valence edge of Si₀.₇₅Ge₀.₂₅ where that layer comes nearest, in a gap of 0.91 eV": [0.0, 0.91], "place": "3.2 Å into the Si₀.₇₅Ge₀.₂₅ from interface 1", "new_bonds_angstrom": {"Si66–H291": 1.48, "Si69–N290": 1.83, "Si82–N290": 1.81, "Si85–N290": 1.84}, "atoms_with_a_hole": [{"atom": "N290", "which": "added", "place": "2.6 Å into the Si₀.₇₅Ge₀.₂₅ from interface 1", "bonds_angstrom": {"Si82": 1.815, "Si69": 1.831, "Si85": 1.84}, "bond_angles_degrees": [118, 121, 121], "iao_charge": -0.96, "N 1s binding energy from the valence edge of Si₀.₇₅Ge₀.₂₅, eV": {"HSE06": 397.48, "r²SCAN": 397.64, "PBEsol": 397.91}}, {"atom": "Si66", "which": "bonded to the added H", "place": "4.7 Å into the Si₀.₇₅Ge₀.₂₅ from interface 1", "bonds_angstrom": {"H291": 1.478, "Si63": 2.321, "Si76": 2.338, "Si58": 2.353}, "iao_charge": 0.07, "Si 2p shift, eV": {"HSE06": -0.16, "r²SCAN": -0.15, "PBEsol": -0.18}, "parts_of_PBEsol's_shift_eV": {"initial_state": -0.39, "final_state": 0.21}, "change_eV": {"HSE06": -0.34, "r²SCAN": -0.31, "PBEsol": -0.33}, "parts_of_PBEsol's_change_eV": {"initial_state": -0.51, "final_state": 0.18}}, {"atom": "Si85", "which": "bonded to the added N", "place": "1.8 Å into the Si₀.₇₅Ge₀.₂₅ from interface 1", "bonds_angstrom": {"N290": 1.84, "Si94": 2.377, "Si95": 2.487, "Ge80": 2.528}, "iao_charge": 0.27, "Si 2p shift, eV": {"HSE06": 0.97, "r²SCAN": 0.95, "PBEsol": 0.86}, "parts_of_PBEsol's_shift_eV": {"initial_state": 0.7, "final_state": 0.16}, "change_eV": {"HSE06": 1.03, "r²SCAN": 1.02, "PBEsol": 0.92}, "parts_of_PBEsol's_change_eV": {"initial_state": 0.86, "final_state": 0.06}}], "near_atoms_angstrom": {"N290": [0.55, -0.6, 0.66], "H291": [-0.55, 0.6, -0.66], "Si69": [1.36, -1.43, -0.76], "Si85": [1.33, 0.85, 1.47], "Si82": [-0.89, -1.42, 1.41], "Si66": [-1.43, 1.49, -1.46], "Ge74": [-2.47, -2.63, -0.07], "Ge62": [2.64, -0.13, -2.48], "Ge80": [2.66, 2.49, 0.07], "Si61": [0.12, -2.67, -2.5], "Si90": [-2.68, -0.29, 2.53], "Si76": [-2.65, 2.77, 0.07], "Si95": [0.24, 2.69, 2.74], "Si58": [-2.72, 0.02, -2.77], "Si63": [0.01, 2.76, -2.75], "Si78": [2.83, -2.92, 0.32], "Si94": [3.18, 0.03, 2.72], "Si93": [-0.45, -3.32, 2.8], "Si50": [-1.29, -1.41, -3.96]}, "PBEsol's initial-state changes of the near atoms' lines, with no hole, eV": {"Si69 2p": 0.82, "Si85 2p": 0.86, "Si82 2p": 0.83, "Si66 2p": -0.51, "Ge74 2p": 0.06, "Ge62 2p": 0.06, "Ge80 2p": 0.03, "Si61 2p": 0.17, "Si90 2p": 0.2, "Si76 2p": -0.12, "Si95 2p": 0.19, "Si58 2p": -0.17, "Si63 2p": -0.2, "Si78 2p": -0.04, "Si94 2p": -0.1, "Si93 2p": -0.06, "Si50 2p": 0.02}}], "agreement_of_the_functionals_on_the_changes": {"margin": 0.1, "all methods": {"on_each_atom's_sign": {"agree": 2, "disagree": 0}, "on_each_pair's_order": {"agree": 1, "disagree": 0}}, "r²SCAN against HSE06": {"on_each_atom's_sign": {"agree": 2, "disagree": 0}, "on_each_pair's_order": {"agree": 1, "disagree": 0}, "mean_difference": 0.01, "mean_absolute_difference_as_percent_of_the_mean_size": 2.9, "mean_absolute_difference_in_changes_between_atoms_as_percent_of_their_mean_size": 2.9}, "PBEsol against HSE06": {"on_each_atom's_sign": {"agree": 2, "disagree": 0}, "on_each_pair's_order": {"agree": 1, "disagree": 0}, "mean_difference": -0.05, "mean_absolute_difference_as_percent_of_the_mean_size": 8.8, "mean_absolute_difference_in_changes_between_atoms_as_percent_of_their_mean_size": 8.8}}, "median minutes for one hole on 32 CPUs, with each functional starting from the last one's orbitals": {"PBEsol": 14.8, "r²SCAN": 10.5, "HSE06": 65.6}, "run_times": ["single points of the ground state in VASP, in PBEsol, then r²SCAN, then HSE06, 2 runs (289 to 290 atoms): 5,028 to 5,301 s each on 32 vCPUs (AMD EPYC, Intel Xeon).", "single points with a core hole in VASP, in PBEsol, then r²SCAN, then HSE06, 12 runs (289 to 290 atoms): 3,664 to 7,040 s each on 32 vCPUs (AMD EPYC, Intel Xeon)."]}